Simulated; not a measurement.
{"film": "amorphous In₂O₃", "defect": "an oxygen vacancy", "method": "Plane-wave PAW DFT in VASP 6.6.1, with the potentials In_d, Ga_d_GW, Zn, O and H, at 450 eV, in a periodic amorphous cell of about 72 metal atoms, made self-consistent at the one k-point (¼, ¼, ¼). Each run begins with a rough one in PBEsol, which in a charged cell gives a BRMIX warning, as it starts from neutral atoms. Every run is a single point at a structure that r²SCAN relaxed in our DFT code, in a cell that a learned potential had quenched. A defect's structure is a minimum from a search about one site. It needn't be the lowest there, nor its charge the stable one. The cell has one defect for about 100 O, and a uniform background cancels any charge. Its O are matched to the perfect film's by the least movement, which also names any vacant site, and a distance from the defect is from the nearest of that site and its H. r²SCAN and LAK are meta-GGAs, and HSE06 is a screened hybrid. A shift is a core electron's binding energy, as XPS sees it, less its element's mean in the perfect cell. An initial-state shift has no hole, and is that of the depth of r²SCAN's 1s level, for the metals too. A shift with the hole comes from the cost in total energy of taking an electron from one atom's O 1s, In 3d, Ga 2p or Zn 2p shell and out of the cell, while the valence electrons relax, without spin, and the atoms and the other core electrons are held. That cost less the 1s level's depth is set against its mean over eight O, or two atoms of that metal, drawn at random from the perfect cell, and the difference is added to the initial-state shift. A defect's cell is aligned with the perfect one on the levels of the half of the atoms that lie furthest from the defect. The atoms described are any hydroxyl's O, the nearest metal to any H on metal and, where electrons are trapped, the nearby metal or pair of metals whose spheres gain most s electrons in r²SCAN. Beside an H, those must also match the metals that hold the electrons in our DFT code. If that leaves no O or no metal, the most changed one is added, which is that within 4 Å whose 1s level the defect moves most, up or down. In, Ga and Zn count as bonded to O within 2.65, 2.35 and 2.5 Å, and to H within 2.45, 2.2 and 2.25, and H to O within 1.3.", "film's_making": "The film is modelled by 7 cubic, periodic and stoichiometric cells of 180 atoms, with no surface and no hydrogen of their own. A learned potential cooled each from a melt, at 30 K/ps from 1,900 to 700 K, at no pressure. Most compositions were cooled more slowly, but those like this one then tend to crystallise. 5 more of this film's cells were dropped for beginning to crystallise. r²SCAN relaxed the cells to zero pressure, though a cube keeps a shear stress of about 1 GPa, and aged them: it put a vacancy (neutral, and +2) or a proton at each O, or a hydride beside each metal atom, relaxed, undid that and relaxed again, and kept any form that was over 0.04 eV lower with no O–O or metal–metal bond. A wider search can still find lower ones. A sputtered or ALD film isn't made so, and its structure may differ.", "known_errors": "An initial-state shift can have the wrong sign beside a defect: in our first 450 or so defects, r²SCAN's hole added 0.4 to 1.0 eV at a hydroxyl, and took 0.3 to 1.0 eV from a metal with trapped electrons, 0.2 ± 0.1 from a hydride's metal and 0.1 ± 0.2 from an O beside a vacancy. Beside a charged defect that was alone, with no free carriers, the shifts would be roughly 0.2 eV higher for each positive charge and lower for each negative one, which can be 100% of them, and that isn't added. The few drawn atoms leave the zero of the shifts with a hole unsure by about 0.04 eV, or 8% of a shift of 0.5 eV. In five defects' cells, a cutoff of 600 eV or four k-points moved r²SCAN's shifts by at most 0.01 eV, or 2% of their mean size. Between gases, such shifts were within about 5% of those of PySCF with all electrons, though each metal had only two or three gases. No larger cell was tried, and no second code has repeated a film.", "lab_check": "Against hydroxyls' measured O 1s shifts in eight crystalline hydroxides and oxyhydroxides, r²SCAN's were 14% (0.16 eV) off on average, mostly too small, which passes our bar of 25%. LAK's and HSE06's were 12% off. In amorphous InGaZnO₄, ZnGa₂O₄ and ZnAl₂O₄, seven separations of O 1s from a metal's line, less the same in that metal's own oxide, were 92% (0.23 eV) off in r²SCAN, which misses that bar, though the sources themselves scatter by 0.1 to 0.3 eV. The shifts of metal–metal bonds in GaSe and InSe had the right sign and were 33% too small, but are too few for a test. No shift at a vacancy or a hydride was checked.", "series": "XPS shifts: oxygen vacancies in amorphous In₂O₃", "cell": {"name": "cell 7, site 91", "atoms_with_no_defect": "In72 O108", "side_Å": 13.59, "film's_density_g/cm³": 6.77}, "charge": "0", "metals_about_the_vacant_site_in_the_perfect_film": "In4", "atoms_within_4_Å_of_the_defect_or_described_below,_by_their_numbers_in_this_cell,_xyz_in_Å": "the vacant site: 0.00 0.00 0.00; In 37: 0.88 -0.22 1.50; In 9: 0.70 1.15 -1.41; In 6: -0.11 -2.00 -0.86; O 111: -1.10 0.55 2.27; O 162: -2.24 -1.19 -0.79; O 154: 0.61 -2.42 1.08; O 103: -0.08 -0.78 -2.64; In 10: -2.76 0.08 1.01; O 89: -1.42 1.76 -1.99; O 101: 0.81 3.04 -0.48; O 104: 1.31 1.72 2.46; O 107: 2.15 -2.46 -1.32; In 49: -2.12 -0.10 -2.83; O 77: 2.87 0.91 -1.85; O 177: 2.98 -0.95 1.75; O 82: -2.43 -1.66 2.05; In 52: 2.14 3.16 1.08", "about_this_form": ["In r²SCAN this form's highest filled level lies over the conduction edge or within 0.3 eV of it, so in a larger cell the band may take its electrons."], "atoms": [{"line": "O 1s of atom 103", "is": "the most changed O within 4 Å", "neighbours_(and_how_many_O_each_metal_has)": "In at 2.15 Å (5 O), In at 2.16 Å (6 O), In at 2.18 Å (6 O), In at 2.42 Å (5 O)", "from_the_defect_Å": 2.75, "in_the_perfect_film": "In at 2.13 Å (6 O), In at 2.15 Å (6 O), In at 2.21 Å (6 O), In at 2.46 Å (6 O)", "moved_from_there_Å": 0.09, "initial-state_shift_in_r²SCAN_eV": 0.26, "of_which_the_change_from_the_perfect_film_eV": 0.22, "shift_with_the_hole_eV": {"r²SCAN": -0.02, "LAK": -0.04, "HSE06": -0.06}}, {"line": "In 3d of atom 37", "is": "a metal with a share of the trapped electrons", "neighbours": "O at 2.21, 2.23, 2.26, 2.26 and 2.53 Å; nearest metal In at 3.12 Å", "from_the_defect_Å": 1.76, "in_the_perfect_film": "O at 2.12, 2.14, 2.21, 2.23, 2.23 and 2.31 Å; nearest metal In at 3.09 Å", "moved_from_there_Å": 0.39, "s_electrons_gained_in_r²SCAN": 0.1, "initial-state_shift_in_r²SCAN_eV": 0.62, "of_which_the_change_from_the_perfect_film_eV": 0.33, "shift_with_the_hole_eV": {"r²SCAN": -0.12, "LAK": -0.12, "HSE06": -0.21}}, {"line": "In 3d of atom 9", "is": "a metal with a share of the trapped electrons", "neighbours": "O at 2.11, 2.23, 2.23, 2.28 and 2.42 Å; nearest metal In at 3.22 Å", "from_the_defect_Å": 1.95, "in_the_perfect_film": "O at 2.09, 2.12, 2.16, 2.19, 2.19 and 2.46 Å; nearest metal In at 3.21 Å", "moved_from_there_Å": 0.21, "s_electrons_gained_in_r²SCAN": 0.07, "initial-state_shift_in_r²SCAN_eV": 0.2, "of_which_the_change_from_the_perfect_film_eV": 0.42, "shift_with_the_hole_eV": {"r²SCAN": -0.48, "LAK": -0.51, "HSE06": -0.58}}], "other_atoms_within_4_Å": {"columns": "the atom (and its neighbours), its distance from the defect in Å, its initial-state shift in r²SCAN, and the change in that from the perfect film, in eV", "rows": ["In 6 (5 O, was 6 O) 2.18 0.61 0.36", "O 111 (In4) 2.58 0.25 0.17", "O 162 (In4) 2.66 0.41 0.14", "O 154 (In4) 2.72 0.36 0.21", "In 10 (5 O) 2.94 0.49 0.18", "O 89 (In4) 3.01 -0.26 -0.08", "O 101 (In3) 3.18 -0.23 0.01", "O 104 (In4) 3.28 0.27 0.04", "O 107 (In4) 3.52 0.11 -0.01", "In 49 (6 O) 3.54 -0.17 -0.02", "O 77 (In3) 3.54 -0.29 -0.11", "O 177 (In4) 3.58 -0.10 0.04", "O 82 (In3) 3.58 -0.08 0.02", "In 52 (5 O) 3.97 -0.09 -0.01"]}, "initial-state_shifts_in_r²SCAN_of_the_cell's_107_O": {"mean_change_from_the_perfect_film_of_the_11_within_4_Å_eV": 0.06, "greatest_eV": {"here": 0.64, "at_the_same_sites_in_the_perfect_film": 0.82}, "number_over_+0.8_eV": {"here": 0, "at_the_same_sites_in_the_perfect_film": 1}}, "mean_seconds_for_one_hole_on_16_vCPUs,_with_the_last_two_starting_from_r²SCAN's_orbitals": {"the start in PBEsol": 330, "r²SCAN": 486, "LAK": 726, "HSE06": 2812}, "run_times": ["r²SCAN ground state, with core levels and field gradients, in VASP, 2 runs (179 to 180 atoms): 506 to 1,005 s each on 16 vCPUs (AMD EPYC, Intel Xeon).", "single points with a core hole in r²SCAN, then LAK, then HSE06, in VASP, 3 runs (179 atoms): 3,547 to 5,222 s each on 16 vCPUs (AMD EPYC).", "LAK ground state, with core levels and field gradients, in VASP (179 atoms): 756 s on 16 vCPUs (AMD EPYC).", "HSE06 ground state, with core levels and field gradients, in VASP (179 atoms): 3,169 s on 16 vCPUs (Intel Xeon)."]}